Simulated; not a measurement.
{"formula": "AgGaSe2", "space_group": "P-4m2", "property": "Raman spectrum", "method": {"name": "harmonic modes at Γ, from force constants by displacements in r²SCAN+rVV10, and Born charges and Raman tensors by perturbation theory in r²SCAN, with Placzek's formula for a powder's areas at 532 nm and 300 K, off resonance", "program": "The DFT code, with our own scripts for the modes, their symmetries and their areas", "known_error": "In our tests on 40 insulators, half of 110 measured Raman lines were met within 1.4%, and nine in ten within 7%."}, "notes": ["Strongest means of largest area. Widths aren't calculated, and a narrow line may stand taller.", "Only a few kinds of bond are examined in naming a mode's motion, so it may also stretch others.", "Stability away from Γ wasn't calculated.", "The remaining notes are on the crystal's structure and ground state.", "r²SCAN+rVV10 puts Cu's and Ag's filled d levels too high, so such a compound's gap is typically 0.6 to 1.1 eV too narrow, and can close."], "caution": "Some of these results are doubtful; see the notes after them.", "structure": {"cell": {"a": 3.929, "c": 6.329}, "sites": [["Ag", "1a", 0, 0, 0], ["Ga", "1c", 0.5, 0.5, 0.5], ["Se", "2g", 0, 0.5, 0.2747]], "relaxed_in": "r²SCAN+rVV10", "starting_structure": "a calculated one from the Materials Project"}, "values": {"lines_allowed_by_symmetry": 6, "strongest_line_cm-1": null, "strongest_line_percent_of_area": null, "strongest_line_efficiency_1e-9_per_cm_per_sr": null, "total_efficiency_1e-9_per_cm_per_sr": null, "lines": [{"frequency_cm-1": 34, "symmetry": "E", "area_percent_of_strongest": null, "kinetic_energy_and_motion": "Ag 43%, Se 30%, Ga 27%"}, {"frequency_cm-1": 140, "symmetry": "B2", "area_percent_of_strongest": null, "kinetic_energy_and_motion": "Ag 68%, Se 21%"}, {"frequency_cm-1": 145, "symmetry": "E", "area_percent_of_strongest": null, "kinetic_energy_and_motion": "Se 71%, Ag 25%"}, {"frequency_cm-1": 197, "symmetry": "A1", "area_percent_of_strongest": null, "kinetic_energy_and_motion": "Se 100%"}, {"frequency_cm-1": 223, "symmetry": "E", "area_percent_of_strongest": null, "kinetic_energy_and_motion": "Se 51%, Ga 49%; stretches Ga–Se"}, {"frequency_cm-1": 271, "symmetry": "B2", "area_percent_of_strongest": null, "kinetic_energy_and_motion": "Ga 68%, Se 32%; stretches Ga–Se"}], "optical_modes_by_where_symmetry_allows_them": {"Raman": "A1", "Raman and infrared": "2B2 + 3E"}, "mean_electronic_permittivity": 8.34}, "measured": ["Measured on AgGaSe2 (I-42d): electronic permittivity 6.8 (298 K)."], "ground_state": {"method": "r²SCAN+rVV10", "program": "dft", "energy_above_hull_meV_per_atom": 35, "magnetic_order": "none"}, "notes_on_the_results": {"notes": ["In r²SCAN+rVV10 the least direct gap is only 0.36 eV, under our limit of 0.7 eV, below which a response of third order depends strongly on the gap, and may not be converged. So the lines' areas are unsettled, and nothing that rests on them counts as a value.", "Its lines under 50 cm⁻¹ aren't counted among the strongest, in the shares or in the efficiencies. They lie close to the laser's own line, and their areas go nearly as the inverse square of an unsure frequency. As calculated, and in percent of the strongest line above 50 cm⁻¹, the area is 38 at 34 cm⁻¹.", "By the unsettled areas, the line of largest area above 50 cm⁻¹, at 197 cm⁻¹ and of symmetry A1, has an efficiency of 14525 × 10⁻⁹ per cm and steradian, and 71% of the area of all the transverse lines above 50 cm⁻¹. Together, they have 20549 × 10⁻⁹ per cm and steradian.", "In the vibration at 197 cm⁻¹, with the largest move of an atom taken as 0.1 Å, the first-order changes of length include +0.06 Å for Ga–Se (2.43 Å long) and −0.07 Å for Ag–Se (2.62 Å long).", "With a least direct gap of only 0.36 eV in r²SCAN+rVV10, the Raman strengths are rough, and in our test a gap of 1.2 eV gave ZnO the wrong strongest line. They grow fast as a gap narrows, so any error in the gap shows in them, and a laser of 2.33 eV that is near the real gap, or above it, gives other strengths, by resonance.", "Polar modes are given at their transverse frequencies, with only the Raman area that is scattered within about 15 cm⁻¹ of those. Their longitudinal and oblique waves scatter at other frequencies, up to 285 cm⁻¹, and are left out of the lines, the total and the shares.", "The remaining notes are on the crystal's structure and ground state.", "The crystal lies 35 meV per atom above another structure of this formula, a measured one (COD 1509351) in space group I-42d."]}, "run_times": {"this_property": ["r²SCAN+rVV10 finite-difference Γ-point phonons with their ground state (4 atoms, 384 k-points): 28 s on 16 vCPUs (AMD EPYC).", "r²SCAN DFPT permittivity and Born charges with their ground state (4 atoms, 384 k-points, further k-points of its own for the field's response): 55 s on 4 vCPUs (AMD EPYC).", "r²SCAN DFPT Raman tensors and χ⁽²⁾ with their ground state (4 atoms, 144 k-points, 1,568-point k-mesh for the density and further k-points of its own for the field's response): 3.6 min on 16 vCPUs (AMD EPYC).", "Together these used 70 vCPU-minutes."]}}